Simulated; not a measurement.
{"formula": "Rb3Pb2Br3Cl4", "space_group": "Imm2", "property": "electric field gradients and quadrupole couplings", "method": {"name": "r²SCAN+rVV10", "program": "dft", "known_error": "In our tests on 74 crystals, 83 quadrupole couplings of various elements lay typically 10% from the measured ones, and within 25% four times in five, though small ones can be far off."}, "notes": ["The gradients are for atoms at rest. Vzz is the tensor's principal value of largest size. A coupling is the size of eQVzz/h, for the isotope's tabulated quadrupole moment Q (Stone, IAEA, INDC(NDS)-0833, 2021). A site's number counts its element's sites in the structure's order.", "Spin–orbit coupling is left out, which can move the gradients at and beside Pb. In our tests it moved some heavy elements' by next to nothing, and Bi's in Bi₂Se₃ by over half.", "We haven't compared a gradient at Pb with measurement, so the known error doesn't cover it.", "The remaining notes are on the crystal's structure and ground state.", "Without spin–orbit coupling, the gap in r²SCAN+rVV10 of a halide of Tl or Pb is typically about 10% too narrow.", "With spin–orbit coupling a gap in r²SCAN+rVV10 is usually too narrow, so it needn't be nearer the real one than the gap without."], "caution": "Some of these results are doubtful; see the notes after them.", "values": {"sites": {"Rb1": {"Vzz_1e21_V_per_m2": -0.88, "asymmetry": 0.6, "isotope": "87Rb", "quadrupole_coupling_size_MHz": 2.84, "highest_NQR_line_MHz": 1.5}, "Rb2": {"Vzz_1e21_V_per_m2": -1.95, "asymmetry": 0.87, "isotope": "87Rb", "quadrupole_coupling_size_MHz": 6.3, "highest_NQR_line_MHz": 3.53}, "Pb": {"Vzz_1e21_V_per_m2": -5.08, "asymmetry": 0.69}, "Br1": {"Vzz_1e21_V_per_m2": 19.1, "asymmetry": 0.25, "isotope": "79Br", "quadrupole_coupling_size_MHz": 143, "highest_NQR_line_MHz": 72.2}, "Br2": {"Vzz_1e21_V_per_m2": 15.8, "asymmetry": 0.15, "isotope": "79Br", "quadrupole_coupling_size_MHz": 118, "highest_NQR_line_MHz": 59.1}, "Cl1": {"Vzz_1e21_V_per_m2": 4.91, "asymmetry": 0.36, "Vzz_axis": "towards a neighbouring Pb", "isotope": "35Cl", "quadrupole_coupling_size_MHz": 9.7, "highest_NQR_line_MHz": 4.95}, "Cl2": {"Vzz_1e21_V_per_m2": 7.95, "asymmetry": 0.37, "Vzz_axis": "along c (towards a neighbouring Pb)", "isotope": "35Cl", "quadrupole_coupling_size_MHz": 15.7, "highest_NQR_line_MHz": 8.03}}}, "structure": {"cell": {"a": 5.846, "b": 26.974, "c": 5.644}, "sites": [["Rb", "2a", 0, 0, 0], ["Rb", "4d", 0, 0.1825, 0.0728], ["Pb", "4d", 0, 0.3898, 0.007], ["Br", "2b", 0, 0.5, 0.0164], ["Br", "4d", 0, 0.1028, 0.5594], ["Cl", "4d", 0, 0.2898, -0.15], ["Cl", "4d", 0, 0.4057, 0.5236]], "relaxed_in": "r²SCAN+rVV10", "starting_structure": "a calculated one from the Alexandria database"}, "ground_state": {"method": "r²SCAN+rVV10", "program": "dft", "energy_above_hull_meV_per_atom": 77, "magnetic_order": "none"}, "notes_on_the_results": {"notes": ["By Löwdin's projections, Cl1's p orbital along the axis of Vzz holds 1.81 electrons, and the two across it 1.94 each on average; Cl2's p orbital along the axis of Vzz holds 1.71 electrons, and the two across it 1.93 each on average. These counts move charge from anions to cations, so they compare only between sites with like neighbours, and to about 0.03 electron. In our tests such counts followed large changes of a gradient, but not always those of about 10%.", "Where the asymmetry is near 1, Vzz's sign and axis say little.", "The remaining notes are on the crystal's structure and ground state.", "The crystal's relaxation moved far from the starting structure."]}, "run_times": {"this_property": ["r²SCAN+rVV10 single point with electric field gradients (12 atoms, 100 k-points): 61 s on 4 vCPUs (Intel Xeon).", "r²SCAN+rVV10 single point (12 atoms, 100 k-points): 75 s on 4 vCPUs (Intel Xeon).", "Together these used 9.1 vCPU-minutes."]}}